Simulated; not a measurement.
{"formula": "ZnP4O11", "space_group": "P2_1/c", "property": "effective masses", "method": {"name": "r²SCAN without spin–orbit coupling or phonons, as the bare bands' conductivity masses, averaged over each edge's carriers at 300 K", "program": "The DFT code and BoltzTraP2 26.3.1", "known_error": "We have no test on bands as narrow as its holes', whose masses depend strongly on the functional, and whose real carriers often hop as small polarons, while in our tests the electrons' masses of 12 semiconductors were 8% off HSE06's."}, "notes": ["A carrier's mass is the harmonic mean over directions.", "The distance to the next band is the least at one k-point, among the states within 0.1 eV of the edge.", "Values are capped at 50 mₑ. A heavier mass is only rough, and the interpolation's noise can make it far too light.", "Coordinates of k are in the reciprocal axes of the conventional cell.", "The remaining notes are on the crystal's structure and ground state.", "The gap in r²SCAN is typically 20 to 30% too narrow, by our tests."], "values": {"electron_mass_mₑ": 0.53, "electron_masses_by_direction_mₑ": {"along b": 0.49, "at 6° from the normal to the ab plane": 0.5, "at 6° from a": 0.59}, "electron_density_of_states_mass_mₑ": 0.52, "effective_density_of_conduction_states_at_300_K_per_cm3": 9.5e+18, "conduction_bottom_at": "Γ", "distance_to_the_next_conduction_band_eV": 0.14, "hole_mass_mₑ": 5.9, "hole_masses_by_direction_mₑ": {"at 3° from a": 2.6, "at 3° from the normal to the ab plane": 8.3, "along b": "over 50"}, "hole_density_of_states_mass_mₑ": 6.3, "effective_density_of_valence_states_at_300_K_per_cm3": 4e+20, "valence_top_at": "zone-boundary point k = (0, 0, 0.5)", "distance_to_the_next_valence_band_eV": 0.0}, "structure": {"cell": {"a": 5.328, "b": 22.305, "c": 7.438, "beta": 110.21}, "sites": [["Zn", "4e", 0.006, 0.114, 0.3694], ["P", "4e", 0.3058, 0.072, 0.8105], ["P", "4e", 0.321, 0.6784, 0.5544], ["P", "4e", 0.3884, 0.6953, 0.9685], ["P", "4e", 0.3996, 0.0356, 0.2062], ["O", "4e", 0.0703, 0.0756, 0.6371], ["O", "4e", 0.0845, 0.6551, 0.4036], ["O", "4e", 0.1763, 0.6839, 0.0494], ["O", "4e", 0.214, 0.0448, 0.3108], ["O", "4e", 0.229, 0.0455, 0.9789], ["O", "4e", 0.2506, 0.6939, 0.736], ["O", "4e", 0.3416, 0.5663, 0.2509], ["O", "4e", 0.3601, 0.1615, 0.4777], ["O", "4e", 0.4272, 0.1359, 0.881], ["O", "4e", 0.4462, 0.5367, 0.7027], ["O", "4e", 0.4621, 0.7339, 0.5013]], "relaxed_in": "r²SCAN", "starting_structure": "a measured one from the Crystallography Open Database"}, "ground_state": {"method": "r²SCAN", "program": "dft", "energy_above_hull_meV_per_atom": 0, "magnetic_order": "none"}, "notes_on_the_results": {"notes": ["Holes, whose edge lies at the zone-boundary point k = (0, 0, 0.5): 2.60 mₑ at 3° from a, 8.32 at 3° from the normal to the ab plane and 140 along b, with a harmonic mean of 5.86. Their density-of-states mass, with all bands and valleys, is 6.30 mₑ. Two bands meet at the edge."]}, "run_times": {"this_property": ["r²SCAN single point with band energies, 7 runs (64 atoms, 15 k-points): from 16 s (bands at 1 k-point) to 2.6 min (bands at 320 k-points) on 16 vCPUs (AMD EPYC), summing to 11 min.", "BoltzTraP2, band interpolation and Boltzmann transport (64 atoms, 14 bands, 376 irreducible k-points): 19 s on 4 vCPUs (AMD EPYC).", "Together these used 3.1 vCPU-hours."]}}